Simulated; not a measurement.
{"formula": "UMn2Si2", "space_group": "I4/mmm", "property": "altermagnetism and spin splitting", "method": {"name": "r²SCAN", "program": "dft", "known_error": "Its classing of a given order agreed with a second analysis for all 137 antiferromagnets in our tests, so it is as sure as the calculated order and structure."}, "notes": ["These values belong to the calculated collinear order, which may well not be the real one, and another order would have others.", "The values leave out spin–orbit coupling.", "The remaining notes are on the crystal's structure and ground state.", "A partly filled 5f shell has several states in r²SCAN, and a calculation can end in one that is up to 0.1 eV per atom above the lowest, with another gap and another ranking of the magnetic orders. In our tests, r²SCAN's volumes for metals with moments on uranium ran from 4% too small to 7% too large.", "The moments on uranium are the spins alone, without the orbital moment, which opposes the spin and is usually as large or larger. The real moments on uranium, and their order, may be quite different, and in many such metals they vanish.", "DFT can miss strong correlation in the 5f bands of uranium, so the real states at the Fermi level may be quite different.", "r²SCAN can give a metal moments that are too large, or that the real one lacks, and can choose the wrong order.", "r²SCAN's large moments on Mn made several metals' volumes over 5% too large in our tests."], "caution": "The crystal's structure or ground state is in some doubt; see the notes after the results.", "values": {"is_altermagnet": false, "largest_spin_moment_within_a_sphere_μB": 3.13}, "structure": {"cell": {"a": 4.004, "c": 10.366}, "sites": [["U", "2a", 0, 0, 0], ["Mn", "4d", 0, 0.5, 0.25], ["Si", "4e", 0, 0, 0.3858]], "relaxed_in": "r²SCAN", "starting_structure": "a measured one from the Crystallography Open Database"}, "ground_state": {"method": "r²SCAN", "program": "dft", "energy_above_hull_meV_per_atom": 0, "magnetic_order": "antiferromagnetic"}, "notes_on_the_results": {"notes": ["In the calculated order, spins are opposed in half of the Mn–Mn pairs at 2.83 Å and in 3/4 of the Mn–U pairs at 3.27 Å. The real crystal's pattern can be another.", "It isn't an altermagnet, since a translation takes one spin's atoms to the other's, which makes the two spins' bands the same at every k-point. None of the orders that were searched is one.", "The remaining notes are on the crystal's structure and ground state.", "Its volume ends 6% larger than in the measured structure from which it began, which is beyond the usual error.", "In its magnetic order, a distortion strains the crystal by up to 1.3% and shifts atoms by up to 0.03 Å, which is averaged out in the structure that is given.", "Spin–orbit coupling takes the ground state's density of states at the Fermi level from 0.38 to 0.51 per eV per atom."]}}